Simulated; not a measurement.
{"title": "Diffusion of Zr through Ni₂Al₃, by Ni vacancies", "series": ["Guests in Ni₂Al₃, on the Ni site", "Zr in intermetallic compounds, on a host atom's site"], "method": "Plane-wave PAW DFT in our DFT code, in a neutral periodic cell of the ideal crystal, of fixed size, at 0 K, with no zero-point energy or spin–orbit coupling. The learned potential PET-MAD-S 1.6 proposed starting structures, and gives none of the values. r²SCAN relaxed them with quicker settings: a 2×2×2 k-mesh, a smearing of 0.2 eV, coarser grids, larger cores for a host's late metals, and plane waves that fade out around 390 eV. r²SCAN's energies are single points at those structures, on a 6×6×6 mesh (interpolated from a coarser one) with that cutoff at 510 eV and a search for lower electronic and magnetic states, and are extrapolated from a smearing of 0.1 eV to none. PBEsol, RPBE and optB86b-vdW gave single points on the coarse mesh, with spin only where r²SCAN has moments and with those structures stretched to each one's own lattice, and take r²SCAN's correction for the mesh.", "search": "The potential found 64 forms and tried 185 paths between them. r²SCAN then made 40 relaxations, screened the saddles that could matter by single points, and made 23 climbing-image elastic bands, from bent starts. No saddle's vibrations were calculated. The search allows one vacancy, within 5.8 Å of the guest, and at most one host atom on a wrong site, so it leaves out clusters of vacancies. This is diffusion through the perfect lattice, while in a real film grain boundaries are often much faster.", "definitions": "The migration barrier is the highest saddle of the lowest path found on which the guest can travel without end, over the defect's lowest form. The pair has to travel as a whole, so the vacancy must also get round the guest, or leave it and come back. A binding energy is positive where the two attract. The activation energies are the highest saddle over the lone guest on its site, with and without the cost of making the vacancy, and hold at low temperature while few guests are paired. But where a vacancy costs less than the binding energy, most guests on these sites are paired in equilibrium, so the one with equilibrium vacancies counts from the pair, and equals the migration barrier. Clusters aren't allowed for. A guest that prefers another sort of site has to pay that difference too. A removed host atom goes to a reservoir at either of two limits. Each is where the host meets that pure element (face-centred cubic Ni; face-centred cubic Al) or, if that comes first, where the other element's vacancies cost nothing. Each method has its own limits, which are named as in r²SCAN. These are outer bounds, which ignore antisites, the host's other compounds and any that the guest would form. A relaxation volume is by how much the defect would swell the crystal at a fixed shape (which the bulk modulus also assumes), and directions are on the conventional cell's three axes.", "known_errors": "Against measurements, the main method's activation energies with equilibrium vacancies, taken at a pure element's chemical potential or midway between the two and not at these records' narrower limits, were 51% off on average (2.25 eV, and at worst 101% too high, for Mo in MoSi₂) for 10 cases in TiC, ZrC, NbC, NiAl, MoSi₂, TiSi₂, CoSi₂ and TiN, and 9 were too high. That misses our mark for the values. The other functionals erred alike. The cell's size and the search's limits explain a part. The rest, which wasn't tested, is probably that real samples are off stoichiometry, and diffuse by clusters of defects or along boundaries. So diffusion in a real film may be many decades faster. The barrier wasn't checked apart from the other terms. In tests, a final mesh 1.6 times as dense moved 9 barriers by 0.01 eV on average (0.4% of their size, and 0.03 eV at most), and 21 vacancies' formation energies by 0.03 eV on average (1.4% of their size, and 0.13 eV at most). Cells of twice the size moved 14 barriers by 0.09 eV on average (3.0% of their size, and 0.39 eV at most), and 12 vacancies' formation energies by 0.07 eV on average (2.3% of their size, and 0.29 eV at most). VASP in our DFT code's place moved 7 barriers by 0.01 eV on average (0.3% of their size, and 0.02 eV at most), and 4 vacancies' formation energies by 0.01 eV on average (0.3% of their size, and 0.02 eV at most). The search can miss a lower path or form. Of 53 routes that a test searched again, twice as hard and with other potentials, 4 ended with a saddle or a resting form over 0.1 eV lower, and 2 with one that much higher, by up to 23% of the barrier. Binding energies are less sure in proportion. The denser mesh moved 7 of them by 0.03 eV on average (9% of their size, and 0.06 eV at most), and the larger cells moved 10 by 0.04 eV (10%, and 0.14 eV at most).", "doubts": ["Some of these results are doubtful; see the notes after them."], "host": {"name": "Ni₂Al₃", "structure": "Ni₂Al₃ type", "space_group": "P-3m1 (164)", "r²SCAN lattice constants, Å": [4.005, 4.005, 4.869], "r²SCAN bulk modulus, GPa": 145, "supercell": "90 sites, at least 11.96 Å from their images", "formation energy, eV per atom": {"r²SCAN": -0.64, "PBEsol": -0.62, "RPBE": -0.6, "optB86b-vdW": -0.62}, "r²SCAN mean Bader charges, e": {"Ni": -2.75, "Al": 1.83}, "r²SCAN chemical potentials, in eV from the pure elements'": {"Ni-rich": {"Ni": 0.0, "Al": -1.06}, "Al-rich": {"Ni": -1.6, "Al": 0.0}}}, "values": {"vacancy's formation energy, eV": {"against pure Ni": {"r²SCAN": 2.1, "PBEsol": 2.05, "RPBE": 1.93, "optB86b-vdW": 1.96}, "Ni-rich": {"r²SCAN": 2.1, "PBEsol": 2.05, "RPBE": 1.93, "optB86b-vdW": 1.96}, "Al-rich": {"r²SCAN": 0.5, "PBEsol": 0.5, "RPBE": 0.44, "optB86b-vdW": 0.42}}, "activation energy with equilibrium vacancies, eV": {"Ni-rich": {"r²SCAN": 4.18, "PBEsol": 3.94, "RPBE": 3.66, "optB86b-vdW": 3.77}, "Al-rich": {"r²SCAN": 2.59, "PBEsol": 2.38, "RPBE": 2.17, "optB86b-vdW": 2.23}}, "binding energy of the lowest pair, eV": {"r²SCAN": 0.51}, "activation energy at a fixed concentration of vacancies, eV": {"r²SCAN": 2.08, "PBEsol": 1.89, "RPBE": 1.73, "optB86b-vdW": 1.81}, "the path's highest hop that moves the guest": {"in which": "an atom of Al moves 2.24 Å, an atom of Al moves 1.92 Å and the guest moves 1.89 Å", "its top over the lowest pair, eV": {"r²SCAN": 1.39, "PBEsol": 1.26, "RPBE": 1.26, "optB86b-vdW": 1.34}}, "directions": "That barrier is for travel within the (0 0 1) plane or any equivalent. A vacancy that goes further than 5.8 Å from the guest wasn't tried, and might open more directions at that barrier.", "migration barrier in all three dimensions (an upper bound), eV": {"r²SCAN": 2.73, "PBEsol": 2.43, "RPBE": 2.24, "optB86b-vdW": 2.3}}, "the lowest form, in r²SCAN": {"form": "The guest lies off the sites, 0.75 Å from the nearest. Empty or shared sites: Al (0.8 Å from the guest), Ni (1.8 Å from the guest). An atom of Al (2.9 Å from the guest) stands on a site of Ni.", "guest's nearest atoms' distances, Å": {"Ni": [2.51, 2.51, 2.63, 2.63], "Al": [2.74, 2.74, 2.89, 2.93, 3.08, 3.16]}, "guest's moment, μB": 0.0, "relaxation volume, Å³": 12.6, "atoms around the guest (x y z from it, Å)": "Ni -0.50 -2.12 -1.25; Ni 1.59 1.49 -1.25; Ni -2.47 -0.88 0.15; Ni -0.47 2.58 0.15; Al -0.64 -2.34 1.28; Al 1.70 1.72 1.28; Al 1.56 -0.90 -2.25; Al -2.33 1.34 -1.16; Al 1.49 -0.86 2.56; Al -2.49 1.44 1.31"}, "the highest saddle, in r²SCAN": {"on a hop in which": "an atom of Ni moves 2.69 Å", "guest's nearest atoms' distances, Å": {"Al": [2.62, 2.65, 2.68, 2.7, 2.7, 2.72, 2.86, 2.93], "Ni": [2.63, 2.68, 2.77, 2.96, 3.0, 3.04]}, "guest's Bader charge, e": 1.04, "guest's Bader volume, Å³": 14.1, "guest's moment, μB": 0.0, "relaxation volume, Å³": 17.3, "atoms around the guest (x y z from it, Å)": "Al -0.06 -2.58 -0.44; Ni 1.94 -1.07 -1.42; Al -2.30 1.21 -0.54; Ni 0.93 1.62 -1.93; Al 0.05 2.50 0.97; Al 2.11 -1.29 1.08; Al 2.45 1.11 -0.28; Al -2.19 -1.24 1.03; Ni -2.07 -1.15 -1.43; Al -0.58 0.18 -2.80; Al -0.01 0.00 2.93; Ni -1.95 1.15 1.91; Ni -0.02 -2.26 1.98; Ni 1.95 1.14 2.02"}, "path": {"about": "Energies here are r²SCAN's with the quicker settings, over form A, which is the lowest with the final ones. These hops can be repeated without end, and each round advances the guest by 3.47 Å along [1 2 0] on average.", "forms": {"A": {"energy, eV": 0.0, "form": "The guest lies off the sites, 0.75 Å from the nearest. Empty or shared sites: Al (0.8 Å from the guest), Ni (1.8 Å from the guest). An atom of Al (2.9 Å from the guest) stands on a site of Ni."}, "B": {"energy, eV": 0.17, "form": "The guest lies off the sites, 2.09 Å from the nearest. Empty or shared sites: Al (2.1 Å from the guest), Ni (2.6 Å from the guest), Ni (3.7 Å from the guest). An atom of Al (2.8 Å from the guest) lies off the sites, 2.48 Å from an atom of Ni."}, "C": {"energy, eV": 0.17, "form": "The guest lies off the sites, 2.41 Å from the nearest. Empty sites: Ni (3.9 Å from the guest), Ni (3.9 Å from the guest)."}, "D": {"energy, eV": 0.42, "form": "The guest lies off the sites, 2.32 Å from the nearest. Empty sites: Ni (2.8 Å from the guest), Ni (3.8 Å from the guest)."}, "E": {"energy, eV": 0.55, "form": "The guest is on a site of Al, 0.61 Å from its centre. Empty or shared sites: Ni (1.9 Å from the guest), Ni (2.1 Å from the guest). An atom of Al (2.9 Å from the guest) lies off the sites, 2.57 Å from an atom of Al."}, "F": {"energy, eV": 0.91, "form": "The guest is on a site of Al, 0.65 Å from its centre. Empty or shared sites: Ni (1.9 Å from the guest), Ni (2.0 Å from the guest). An atom of Al (2.9 Å from the guest) lies off the sites, 2.56 Å from an atom of Al."}}, "hops": [{"from": "A", "to": "B", "in which": "an atom of Al moves 1.7 Å and the guest moves 1.61 Å", "top, eV": 0.52}, {"from": "B", "to": "C", "in which": "an atom of Ni moves 2.69 Å", "top, eV": 2.1}, {"from": "C", "to": "D", "in which": "an atom of Ni moves 2.69 Å", "top, eV": 2.56}, {"from": "D", "to": "E", "in which": "the guest moves 2.1 Å and an atom of Al moves 2.04 Å", "top, eV": 1.24}, {"from": "E", "to": "F", "in which": "an atom of Al moves 2.24 Å, an atom of Al moves 1.92 Å and the guest moves 1.89 Å", "top, eV": 1.42}, {"from": "F", "to": "E", "in which": "an atom of Al moves 2.24 Å, an atom of Al moves 1.92 Å and the guest moves 1.89 Å", "top, eV": 1.42}, {"from": "E", "to": "D", "in which": "the guest moves 2.1 Å and an atom of Al moves 2.04 Å", "top, eV": 1.24}, {"from": "D", "to": "C", "in which": "an atom of Ni moves 2.69 Å", "top, eV": 2.56}, {"from": "C", "to": "B", "in which": "an atom of Ni moves 2.69 Å", "top, eV": 2.1}, {"from": "B", "to": "A", "in which": "an atom of Al moves 1.7 Å and the guest moves 1.61 Å", "top, eV": 0.52}]}, "notes_on_the_results": {"doubts": ["A host atom's hop limits the path, and atoms can take wrong sites well under its top. Cycles with two host atoms on wrong sites weren't tried, so the barrier is an upper bound.", "The host's atoms are arranged otherwise in the lowest pair than round the lone vacancy. The other methods take r²SCAN's choice for each, which may itself make their binding energies differ."]}, "run_times": ["r²SCAN relaxation of the perfect supercell, in our DFT code (90 atoms): 26 s on 16 vCPUs (AMD EPYC).", "r²SCAN single points at the full cutoff, on the fine mesh with a search for lower electronic states, and on the coarse mesh, in our DFT code, 10 runs (89 to 90 atoms): 25 to 39 s each on one H100.", "single points in PBEsol, RPBE, optB86b-vdW, in our DFT code, 4 runs (89 to 90 atoms): 9 to 51 s each on one H100.", "relaxations of a reference crystal or molecule in each functional, in our DFT code, 8 runs (1 to 5 atoms): 6 to 34 s each on 8 vCPUs (AMD EPYC, Intel Xeon).", "a search for forms and paths with the learned potential PET-MAD-S 1.6, which only proposes structures (89 atoms): 2,732 s on 8 vCPUs (AMD EPYC).", "a stretch of the search for the lowest path, which is many r²SCAN relaxations and elastic bands, in our DFT code (89 atoms): 349 s on one H100.", "a search for single sites' forms with the learned potential PET-MAD-S 1.6, which only proposes structures, 2 runs (89 to 90 atoms): 113 to 301 s each on 4 vCPUs (AMD EPYC).", "r²SCAN relaxations of one site, in our DFT code, 2 runs (89 to 90 atoms): 50 to 144 s each on 8 vCPUs (AMD EPYC, AMD EPYC 9755)."]}